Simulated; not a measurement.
{"formula": "BaCa2Au9", "space_group": "R-3m", "property": "plasma frequency and Fermi velocity", "method": {"name": "r²SCAN", "program": "The DFT code and BoltzTraP2 26.3.1", "known_error": "In our tests on 28 metals, its plasma frequencies missed the measured ones by 13% in the median and were mostly too high, most of all in the magnets Fe and FeSn, at 1.7 and 2.6 times the measured."}, "notes": ["BoltzTraP2 interpolated the bands from 1513 irreducible k-points. The sums over the Fermi surface are at 300 K, without spin–orbit coupling. The plasma frequency is Drude's, unscreened. All electrons are taken to have one mean free path λ, which isn't calculated. Correlations that make electrons heavier are left out."], "structure": {"cell": {"a": 5.707, "c": 27.666}, "sites": [["Ba", "3a", 0, 0, 0], ["Ca", "6c", 0, 0, 0.1443], ["Au", "3b", 0, 0, 0.5], ["Au", "6c", 0, 0, 0.3329], ["Au", "18h", 0.1646, 0.8354, 0.2471]], "relaxed_in": "r²SCAN", "starting_structure": "a calculated one from the Alexandria database"}, "values": {"plasma_frequency_eV": 3.88, "rms_fermi_velocity_1e5_m_per_s": 5.85, "resistivity_times_mean_free_path_1e-16_ohm_m2": 21.6, "lowest_plasma_frequency_eV": 3.67, "highest_plasma_frequency_eV": 4.27, "resistivity_times_mean_free_path_along_best_axis_1e-16_ohm_m2": 19.2, "resistivity_times_mean_free_path_along_worst_axis_1e-16_ohm_m2": 23.1}, "ground_state": {"method": "r²SCAN", "program": "dft", "energy_above_hull_meV_per_atom": 39, "magnetic_order": "none"}, "notes_on_the_results": {"notes": ["The plasma frequency is 3.67 eV in the ab plane and 4.27 along c, with a root mean square of 3.88. On their own k-mesh, these sums have 0.36 states per eV and atom at the Fermi level.", "The resistivity times λ is 23.1 × 10⁻¹⁶ Ω m² in the ab plane and 19.2 along c, with a harmonic mean of 21.6."]}, "run_times": {"this_property": ["r²SCAN single point with band energies (12 atoms, 196 k-points, bands at 35 k-points): 29 s on 4 vCPUs (AMD EPYC).", "r²SCAN single point with band energies, 9 runs (12 atoms, 196 k-points): from 14 s (bands at 98 k-points) to 37 s (bands at 320 k-points) on 16 vCPUs (AMD EPYC), summing to 4.4 min.", "BoltzTraP2, band interpolation and Boltzmann transport, 5 runs (12 atoms, 7 bands): from 7 s (35 irreducible k-points) to 26 s (1,513 irreducible k-points) on 4 vCPUs (AMD EPYC), summing to 64 s.", "Together these used 76 vCPU-minutes."]}}